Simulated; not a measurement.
{"material": "amorphous Si₆₉Zr₂₄B₇ oxide", "nominal_atomic_percent": {"B": 2.36, "O": 66.27, "Si": 23.27, "Zr": 8.09}, "how_its_cells_were_made": "The learned potential PET-MAD-S 1.6 cooled 6 melts of about 99 atoms (starting temperature 4100 to 4500 K) at 110 to 120 K/ps, with its pressure corrected to DFT's, to 45% of their starting temperature, and then to 300 K in a few ps. VASP, in r²SCAN+rVV10 without spin, then relaxed each glass's atoms and volume at 0 K. Springs kept the hot anions from pairing. So fast a quench leaves more disorder than a real glass has, and the composition may really crystallise or unmix.", "cell": "Number 2 of 6. One cell's values scatter about the glass's.", "atoms_in_the_cell": {"B": 2, "O": 65, "Si": 23, "Zr": 8}, "structure": {"method": "A learned potential's quench, last relaxed in r²SCAN+rVV10 by our DFT code.", "cubic_cell_side_angstrom": 11.313, "positions_angstrom": {"B": [[0.28, 4.02, 0.92], [6.0, 9.07, 1.68]], "O": [[0.33, 4.31, 10.89], [11.08, 9.65, 11.05], [2.3, 5.54, 9.42], [1.03, 4.74, 1.79], [6.6, 1.43, 3.46], [4.27, 7.12, 10.44], [6.64, 10.15, 2.2], [4.85, 3.42, 3.64], [9.99, 4.52, 6.1], [0.84, 11.06, 8.17], [2.09, 7.18, 1.17], [3.04, 5.64, 3.12], [10.36, 2.47, 7.94], [0.24, 4.85, 8.25], [10.08, 0.3, 1.23], [2.34, 2.61, 8.47], [6.52, 3.83, 7.96], [6.72, 3.23, 5.42], [7.04, 8.6, 9.47], [7.78, 1.4, 0.6], [0.32, 9.15, 3.88], [4.59, 9.65, 10.37], [4.71, 8.73, 1.94], [8.11, 1.73, 9.2], [1.09, 3.38, 6.44], [6.32, 3.08, 10.51], [10.77, 6.92, 5.19], [6.03, 0.52, 10.2], [7.02, 5.53, 10.06], [2.84, 5.87, 6.15], [4.59, 4.73, 9.39], [4.01, 8.17, 5.29], [0.33, 0.81, 5.72], [8.23, 6.37, 5.37], [5.46, 10.42, 5.59], [10.74, 8.94, 8.62], [1.85, 8.94, 9.98], [2.52, 10.37, 0.78], [6.67, 8.31, 0.75], [0.61, 1.0, 2.87], [3.46, 7.77, 7.86], [0.99, 1.25, 0.19], [8.77, 7.36, 10.97], [3.33, 0.47, 6.39], [7.45, 3.79, 2.93], [4.98, 10.53, 8.12], [4.29, 3.72, 6.52], [7.44, 6.42, 2.87], [8.62, 5.07, 0.94], [9.17, 0.01, 3.77], [10.22, 0.56, 9.99], [10.83, 2.97, 1.38], [5.99, 8.21, 7.0], [3.37, 5.02, 0.52], [5.68, 1.46, 7.03], [8.5, 10.02, 11.17], [6.58, 8.33, 4.46], [9.55, 11.26, 7.66], [5.71, 5.9, 4.82], [0.1, 6.92, 10.13], [9.63, 5.16, 3.5], [10.72, 9.56, 6.13], [1.53, 8.16, 6.11], [9.54, 5.17, 9.76], [3.37, 0.57, 9.67]], "Si": [[7.73, 8.59, 10.89], [2.97, 7.51, 6.36], [6.17, 4.28, 9.47], [4.74, 11.09, 9.67], [8.46, 5.78, 10.79], [10.97, 3.77, 7.13], [7.11, 1.67, 10.51], [0.18, 8.36, 5.27], [7.0, 6.77, 4.39], [5.79, 3.06, 6.73], [9.53, 1.23, 8.66], [2.36, 5.67, 1.66], [4.86, 0.1, 6.7], [8.31, 5.09, 2.52], [11.16, 5.36, 9.78], [6.39, 2.96, 3.83], [5.5, 8.79, 5.58], [9.91, 10.78, 11.16], [10.82, 10.22, 7.63], [3.6, 5.65, 10.36], [9.68, 5.73, 5.03], [0.3, 8.5, 9.93], [0.03, 1.43, 1.45]], "Zr": [[5.16, 8.32, 8.81], [1.68, 1.29, 7.06], [7.8, 0.36, 2.37], [1.75, 11.07, 10.48], [4.06, 4.95, 4.62], [11.04, 11.09, 4.17], [3.33, 8.61, 0.53], [2.59, 4.37, 7.8]]}}, "density": {"method": "The volume that VASP's r²SCAN+rVV10 gave after the learned potential's quench.", "known_error": "It was 4% from the measured density (root mean square) in 45 oxide glasses and dense films.", "g_per_cm3": 2.8}, "thermal_conductivity": {"method": "Calculated by the harmonic theory of Allen and Feldman, in r²SCAN+rVV10 without spin, by our plane-wave PAW DFT code. That relaxed the cell's atoms again at its volume, to 0.003 eV/Å, and found its force constants by perturbation theory, at 500 eV and Γ. They were interpolated to 4×4×4 wavevectors, with the long-ranged forces of the Born charges. A mode's diffusivity sums its couplings to the others by the heat flux, and we gave that sum's delta function a Gaussian's standard deviation of 1.5 meV, which is four spacings of the lower half of the modes. The modes have Bose–Einstein statistics, and the structure is frozen at every temperature. Anharmonicity, the long free paths of sound waves, any electrons' heat and a film's interfaces are left out.", "known_error": "It usually reads low, and it failed its check on films. For about 55 bulk oxide glasses at room temperature, it gave a median 0.8 of the measured value, and 0.65 to 1.1 for eight in ten. About a quarter of those were measured as diffusivities, which we multiplied by our own heat capacities. For 19 oxide and nitride films the median was 0.8 too, but that range was 0.5 to 1.6, and it predicted the changes between one laboratory's films no better than assuming none. In–Zn and In–Ga–Zn oxides read 0.45 to 0.75, and no oxide of Hf or Zr could be checked. Other temperatures are nearly unchecked, and the cold values can be much lower still, as Si₃N₄'s was at 100 K.", "at_300_k_w_per_m_k": 0.698, "along_x_y_and_z_at_300_k_w_per_m_k": [0.691, 0.805, 0.598], "by_temperature_w_per_m_k": {"100 K": 0.378, "150 K": 0.501, "200 K": 0.586, "250 K": 0.65, "300 K": 0.698, "400 K": 0.766, "500 K": 0.81, "600 K": 0.839}}, "dielectric_response": {"method": "Perturbation theory in r²SCAN+rVV10 by our DFT code, on a shifted 2×2×2 mesh, with the ions' part from the harmonic modes at Γ. One soft mode can dominate that part in a cell.", "known_error": "These weren't themselves checked against measurements. In 356 oxide cells both constants were a median 2% above those of a method in VASP, whose static constant erred by about 25% against measured oxides. That one was 1.6 to 1.8 times too high for five of nine films with much La or Zr, and only 0.4 to 0.6 of the four highest measured constants, those of Nb₂O₅, SrTa₂O₆, LaLuO₃ and a bismuth borate.", "electronic_dielectric_constant": 2.54, "static_dielectric_constant": 5.8, "mean_born_charges_e": {"B": 2.53, "O": -1.79, "Si": 3.34, "Zr": 4.34}}, "run_times": ["r²SCAN+rVV10 relaxation, perturbation theory with a field and Allen–Feldman sums in our DFT code (98 atoms): 474 s on 16 vCPUs (AMD EPYC)."]}